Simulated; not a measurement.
{"formula": "Y2FeCrO6", "space_group": "P2_1/c", "property": "relaxed structure and formation energy", "method": {"name": "r²SCAN+U (U = 2.5 eV on Fe and 1 eV on Cr)", "program": "dft", "known_error": "On oxides and halides with a U in our tests, it missed measured formation enthalpies by 0.03 eV per atom and volumes by 1% on average. Its competing phases and elements may have used one too. Put on one zero, their energies agreed within 0.13 meV per atom in nine of ten, but about one magnetic run in fifty ended in another state."}, "notes": ["A learned potential took the relaxation's first steps, and DFT finished it. No distortion of lower symmetry was looked for, except any that an order of spins or orbitals brings, so the crystal may be unstable against one.", "The hull is built from a list of measured and predicted phases of these elements, in the same method. Most of those were relaxed by a learned potential and then loosely by DFT, which in a few left the potential's cell as it was.", "The energies of the metals with a U, and of O₂, F₂ and Cl₂, each have a shift that is fitted to measured formation enthalpies.", "A label such as O1 counts that element's sites, in the structure's order.", "The formation energy is relative to hcp Y (ferromagnetic in r²SCAN, unlike the real metal; the moments lower that metal by about 40 meV per Y atom), Fe's fitted energy, Cr's fitted energy and O₂'s fitted energy.", "Our list of phases has no other structure of this formula, so none was compared.", "The relaxed crystal is itself among the listed phases, one from the Materials Project.", "In our tests on oxides, the gap in r²SCAN with a U missed measured ones by 0.5 eV on average, and was about as often too wide as too narrow.", "r²SCAN+U can choose the wrong magnetic order, or give one to a crystal that really has none."], "values": {"formation_energy_eV_per_atom": -3.042, "energy_above_hull_meV_per_atom": 6, "band_gap_eV": 1.94, "gap_is_direct": false, "least_direct_gap_eV": 1.96, "density_g_per_cm3": 5.7, "volume_Å3_per_atom": 11.13, "magnetic_order": "ferrimagnetic", "kind_of_order_is_decided_in_this_method": true, "net_moment_μB_per_formula_unit": 2.0, "dimensions_of_bonding": 3, "is_polar": false, "nearest_neighbours_Å": {"Cr–O": 1.98, "Fe–O": 2.01, "Y–O": 2.23}, "neighbours": {"Y": "8 O at 2.23 to 2.68 Å [1 more O at 3.17 Å]", "Fe": "6 O (2 at 2.01, 2 at 2.02 and 2 at 2.03 Å) [FeO₆ octahedron]", "Cr": "6 O (4 at 1.98 and 2 at 2.00 Å) [CrO₆ octahedron]", "O1": "1 Cr at 1.98 Å, 1 Fe at 2.01 Å and 2 Y at 2.23 and 2.29 Å", "O2": "1 Cr at 1.98 Å, 1 Fe at 2.03 Å and 3 Y (1 at 2.27, 1 at 2.49 and 1 at 2.68 Å)", "O3": "1 Cr at 2.00 Å, 1 Fe at 2.02 Å (Cr–O–Fe 145°) and 3 Y (1 at 2.28, 1 at 2.48 and 1 at 2.68 Å)"}, "shortest_distances_of_other_pairs_Å": {"Y–Fe": 3.06, "Y–Cr": 3.07, "Y–Y": 3.7, "Fe–Cr": 3.79}, "lowest_mixture_of_other_formulas": [{"formula": "YCrO3", "space_group": "Pnma", "share_of_atoms": 0.5, "formation_energy_eV_per_atom": -3.226, "structure_is_from": "the Materials Project"}, {"formula": "YFeO3", "space_group": "Pnma", "share_of_atoms": 0.5, "formation_energy_eV_per_atom": -2.871, "structure_is_from": "the Materials Project"}], "energy_above_that_mixture_meV_per_atom": 6}, "structure": {"cell": {"a": 5.266, "b": 5.569, "c": 9.229, "beta": 124.71}, "sites": [["Y", "4e", 0.2683, 0.0682, 0.7498], ["Fe", "2a", 0, 0, 0], ["Cr", "2d", 0.5, 0, 0.5], ["O", "4e", 0.1419, 0.0392, 0.2523], ["O", "4e", 0.2513, 0.6948, 0.0563], ["O", "4e", 0.3671, 0.1991, 0.057]], "relaxed_in": "r²SCAN+U (U = 2.5 eV on Fe and 1 eV on Cr)", "before_relaxation": {"source": "a calculated one from the Materials Project", "space_group": "P2_1/c", "cell": {"a": 5.27, "b": 5.574, "c": 9.227, "beta": 124.75}, "sites": [["Y", "4e", 0.2681, 0.0691, 0.7499], ["Fe", "2a", 0, 0, 0], ["Cr", "2d", 0.5, 0, 0.5], ["O", "4e", 0.1412, 0.0378, 0.251], ["O", "4e", 0.2499, 0.6954, 0.0562], ["O", "4e", 0.365, 0.1976, 0.0561]]}}, "notes_on_the_results": {"notes": ["Through its 8 O, Y shares faces with 1 Fe and 1 Cr, edges with 4 Y, 2 Fe and 2 Cr, and corners with 6 Y, 1 Fe and 1 Cr. Through its 6 O, Fe shares faces with 2 Y, edges with 4 Y, and corners with 2 Y and 6 Cr. Through its 6 O, Cr shares faces with 2 Y, edges with 4 Y, and corners with 2 Y and 6 Fe.", "Occupations of the d shells' natural orbitals, out of 1 for each spin, with U = 1 eV on Cr and 2.5 eV on Fe: Fe, majority 1.00 × 3, 0.99 × 2 and minority 0.26 × 2, 0.12, 0.10, 0.09; Cr, majority 0.98 × 2, 0.97, 0.30, 0.29 and minority 0.26, 0.25, 0.11, 0.10 × 2.", "The band gap is indirect, from the zone-boundary point k = (0.5, 0, 0) to Γ. Both edges of the gap belong to the minority spin. The least direct gap within one spin lies at the zone-boundary point k = (0.5, 0, 0). Here k is in the reciprocal axes of the conventional cell."]}, "run_times": {"relaxation_and_ground_state": ["r²SCAN+U single point, 23 runs: from 7 s (20 atoms, 36 k-points, light settings) to 90 s (40 atoms, 16 k-points, spin-polarised, light settings) on 4 vCPUs, summing to 14 min.", "r²SCAN+U single point, 6 runs (spin-polarised): from 4 s (20 atoms, 36 k-points, light settings) to 15 s (40 atoms, 18 k-points, light settings) on 16 vCPUs (AMD EPYC), summing to 60 s.", "r²SCAN+U relaxation, 3 runs (spin-polarised, 5 steps): from 21 s (20 atoms, 48 k-points) to 1.9 min (40 atoms, 24 k-points) on 4 vCPUs, summing to 3.1 min.", "r²SCAN+U single point with band energies, 2 runs (20 atoms, 200 k-points, spin-polarised): 18 s (bands at 71 k-points) and 28 s (bands at 97 k-points) on 16 vCPUs (AMD EPYC).", "Together these used 98 vCPU-minutes."]}}